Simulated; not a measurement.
{"formula": "ThPd2Si2", "space_group": "I4/mmm", "property": "phonon-limited electrical resistivity", "method": {"name": "Harmonic phonons and their coupling to the electrons by linear response in PBEsol, with spin–orbit coupling, and then the Boltzmann equation, whose result our own script scales to the converged plasma energy", "program": "dft", "known_error": "In our tests on 16 heavy metals it gave 0.6 to 1.3 times the measured resistivities, and typically 0.85 times."}, "notes": ["The mesh of phonons stands for a supercell 12 Å wide. The electrons' smearing of 0.4 eV, with which the phonons were calculated, can hide a weak charge-density wave. For the sums over the Fermi surface, the phonons and their coupling were interpolated onto a much denser mesh.", "The resistivity that is given without an axis is the inverse of the conductivity's mean over directions, the mean free path is a mean too, and the plasma energy a root mean square.", "Spin fluctuations are left out, and if they are strong here they would add to the resistivity.", "In our tests on 19 superconductors, which were without spin–orbit coupling, λ in PBEsol missed the value inferred from experiment by a factor of 1.4 on average.", "It's in PBEsol since we don't run r²SCAN's linear response with spin–orbit coupling."], "caution": "Some of these results are doubtful; see the notes after them.", "values": {"resistivity_300K_microohm_cm": 18, "resistivity_by_axis_300K_microohm_cm": {"a": 25, "c": 12}, "resistivity_rise_300K_percent_per_K": 0.36, "resistivity_77K_microohm_cm": 3.1, "resistivity_of_8nm_wire_along_best_of_three_axes_300K_microohm_cm": 22, "current_weighted_mean_free_path_300K_nm": 8.1, "drude_lifetime_300K_fs": 12, "electronic_thermal_conductivity_by_wiedemann_franz_300K_W_per_m_K": 41, "plasma_energy_eV": 4.8, "plasma_energy_by_axis_eV": {"a": 4.2, "c": 5.7}, "root_mean_square_fermi_speed_1e6_m_per_s": 0.58, "states_of_both_spins_at_fermi_level_per_eV_per_atom": 0.45, "electron_phonon_coupling_lambda": 0.37, "transport_electron_phonon_coupling": 0.37, "phonon_energy_below_which_half_of_the_transport_coupling_lies_meV": 12, "phonon_energy_below_which_half_of_the_resistivity_at_77K_lies_meV": 12}, "structure": {"cell": {"a": 4.224, "c": 10.006}, "sites": [["Th", "2a", 0, 0, 0], ["Pd", "4d", 0, 0.5, 0.25], ["Si", "4e", 0, 0, 0.3815]], "relaxed_in": "r²SCAN", "starting_structure": "a calculated one from the Materials Project"}, "ground_state": {"method": "r²SCAN", "program": "dft", "energy_above_hull_meV_per_atom": 0, "magnetic_order": "none"}, "notes_on_the_results": {"notes": ["The values aren't for the structure given, but for the one to which it relaxes again in PBEsol without spin–orbit coupling, where its volume is 2.2% smaller.", "In μΩ cm, the resistivity is 1207 times the transport coupling, λ_tr, over the square of the plasma energy in eV, times 0.95 for how fully 300 K excites the phonons, and times 0.95 for the rest: the current favours the states that scatter least, and the bands change within kT of the Fermi level. The rise with temperature and the value at 77 K are by Ziman's formula, which at 77 K lay 10 to 80% above the full Boltzmann equation in our tests.", "The wire is a square one along c, the best of three directions at right angles, whose walls scatter every electron diffusely. Wires in other directions may differ: in our two tests on cubic metals, they gave up to 7% more in NiAl, and about twice as much in ReO₃.", "The mean free path isn't scaled to the converged plasma energy, and its convergence with the mesh for the Fermi surface wasn't checked. With an eighth of the points on the mesh for the Fermi surface, the resistivity comes out within 1%, and the wire's differs by under 1%. The full mesh's density of states is within 3% of the converged one. The phonons' own mesh wasn't refined. At q = (0.5, 0, 0.5) in the reciprocal axes of the cell that is given, where a distortion would double the primitive cell, the phonons are merely interpolated, so an instability there could be missed.", "The remaining notes are on the crystal's structure and ground state.", "Learned potentials relaxed some other structures of this formula and put them higher, and DFT didn't calculate them, so one may still be lower."]}, "run_times": {"this_property": ["PBEsol single point, 2 runs (5 atoms): 6 s (128 k-points) and 11 s (972 k-points) on 4 vCPUs (Intel Xeon).", "PBEsol relaxation (5 atoms, 512 k-points, 5 steps): 22 s on 4 vCPUs (Intel Xeon).", "PBEsol+SOC DFPT electron–phonon coupling with its ground state, Boltzmann resistivity and Eliashberg equations (5 atoms, 432 k-points, 16-point q-mesh, 8,192-point fine k- and q-mesh): 3.0 h on 60 vCPUs (Intel Xeon).", "Together these used 181 vCPU-hours."]}}